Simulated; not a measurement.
{"material": "amorphous Si₃₃S₆₇", "family": "infrared chalcogenide glasses", "design": {"base": "S", "second": "Si", "second_percent": 33, "third": null, "third_percent": 0, "fourth": null, "fourth_percent": 0}, "nominal_atomic_percent": {"S": 67.0, "Si": 33.0}, "method": "One cell of this glass, which learned potentials quenched from the melt and DFT then relaxed. One cell's values scatter about the glass's. The melts were cooled under a load, which was chosen to bring six trial glasses near their measured densities. So fast a quench leaves more disorder than a real glass has, and the composition may really crystallise or unmix. VASP then calculated the cells in r²SCAN+rVV10 at one k-point, without spin. A learned potential proposes how the ions follow a strain or a field, and directions in which it slides are pinned. That can leave one cell's modulus a fifth too high. The moduli are Voigt's averages, an upper bound. Neighbours are counted within 0.4 Å of the sum of their covalent radii but not across four-membered rings, and their means are over the atoms. The mean bond length averages each kind of bond's median. The formation energy is from the elements' crystals and molecules, with no correction. The electrons' responses are plain r²SCAN's. The spectrum is of independent electrons on a finer mesh, with the empty bands raised by HSE06's shift. Tauc's line is fitted where α is 100,000 to 400,000 per cm. The index is at 1550 nm, from that spectrum alone. The index leaves out the defects' absorption, below the Tauc gap or under 0.25 eV in r²SCAN. A nearly gapless cell's index can be a fifth from the others'.", "check_against_measurements": {"summary": "Against measurements on chalcogenide films and glasses, this method's mean error, and its root-mean-square error in a change, were: density 3% low and 4% (32 cases, and 1 with no value); Young's modulus 14% low and 20% (32 cases); index 7% high and 11% (18 cases); dielectric constant κ 4% high and 24% (8 cases, and 2 with no value); Tauc gap 22% low and 29% (27 cases). Over amorphous materials of all sorts, they were 1% high and 2% for 50 bond lengths, and 1% high and 13% for 53 coordination numbers. Between like materials the Tauc gap did no better than predicting no change. There were too few cases to judge dielectric constant κ. No formation energy or thermal conductivity was compared.", "properties": {"density": {"bar": "met", "least_change_taken_as_resolved": "10%"}, "Young's modulus": {"bar": "missed, with an error in a change of 20%, against a bar of 13% and 44% for predicting no change", "least_change_taken_as_resolved": "22%"}, "refractive index": {"bar": "missed, with an error in a change of 11%, against a bar of 3.5% and 22% for predicting no change", "least_change_taken_as_resolved": "13%"}, "mean bond length": {"bar": "missed, with an error in a change of 2.7% among films, against a bar of 2% and 22% for predicting no change", "least_change_taken_as_resolved": "4%"}, "mean coordination number": {"bar": "missed, with an error in a change of 13% (15% among films), against a bar of 10% and 69% for predicting no change", "least_change_taken_as_resolved": "17%"}}, "failed": {"Tauc gap, between like materials": "an error in a change of 29%, against a bar of 9% and 24% for predicting no change"}}, "atoms_in_the_cell": {"S": 67, "Si": 33}, "density_g_per_cm3": 1.798, "youngs_modulus_gpa": 11.181, "mean_coordination": 2.66, "mean_bond_length_angstrom": 2.136, "formation_energy_ev_per_atom": -0.589, "bulk_modulus_gpa": 7.656, "shear_modulus_gpa": 4.449, "failures": [], "structure_from_the_learned_potential": {"cubic_cell_side_angstrom": 14.315, "positions_angstrom": {"S": [[12.518, 3.71, 3.386], [0.374, 11.657, 3.536], [0.436, 3.177, 0.749], [5.82, 0.307, 6.2], [1.868, 7.908, 1.957], [2.767, 0.37, 0.753], [13.624, 14.178, 0.961], [2.076, 13.465, 5.825], [3.198, 6.558, 7.1], [12.904, 5.41, 6.584], [10.7, 7.486, 9.07], [5.661, 1.231, 2.727], [4.288, 9.854, 5.838], [0.731, 1.031, 12.11], [3.738, 8.081, 13.241], [14.21, 1.118, 7.81], [1.955, 6.328, 10.478], [13.751, 12.638, 10.121], [11.494, 3.343, 9.022], [5.583, 1.552, 9.29], [2.233, 12.491, 12.173], [5.075, 5.472, 10.004], [1.066, 5.117, 3.953], [9.337, 4.934, 6.682], [6.168, 12.413, 0.791], [10.254, 12.976, 1.127], [5.146, 5.957, 1.496], [10.689, 2.36, 0.936], [4.261, 8.81, 9.201], [8.341, 2.451, 4.554], [10.368, 7.11, 3.952], [11.567, 11.75, 2.166], [2.88, 11.01, 0.565], [6.096, 3.835, 6.768], [10.912, 0.713, 12.029], [3.587, 4.525, 13.134], [2.391, 3.111, 10.172], [7.744, 9.522, 9.358], [11.137, 5.941, 0.587], [6.748, 6.276, 13.004], [6.501, 7.489, 6.717], [5.874, 10.887, 6.748], [8.247, 8.018, 1.398], [12.7, 8.391, 1.911], [11.134, 13.956, 8.473], [1.308, 1.703, 3.475], [12.926, 14.217, 4.443], [11.372, 2.199, 6.001], [11.353, 8.488, 12.417], [9.267, 3.811, 12.701], [4.345, 0.916, 12.226], [2.996, 2.367, 6.853], [7.774, 13.354, 3.86], [11.077, 10.66, 9.578], [13.512, 11.882, 6.934], [8.328, 4.791, 1.793], [13.899, 8.627, 10.419], [10.049, 11.983, 13.597], [5.076, 9.204, 2.098], [8.574, 1.668, 8.065], [0.04, 9.888, 13.757], [2.689, 14.076, 9.299], [8.339, 12.799, 10.748], [4.363, 12.395, 3.498], [8.08, 0.566, 13.661], [14.248, 6.673, 13.515], [9.316, 9.611, 6.526]], "Si": [[6.027, 13.439, 2.645], [13.48, 8.395, 12.498], [9.749, 1.795, 13.374], [13.206, 13.558, 8.231], [10.712, 1.661, 7.947], [0.047, 12.875, 5.253], [5.114, 2.011, 7.235], [12.535, 7.652, 3.969], [9.256, 13.57, 12.332], [3.365, 8.963, 0.854], [11.309, 4.076, 7.001], [7.106, 6.348, 0.766], [9.721, 6.599, 2.031], [3.758, 1.497, 10.293], [0.913, 1.198, 1.45], [0.266, 3.467, 2.874], [4.54, 8.212, 7.147], [4.633, 11.262, 1.739], [4.71, 6.243, 13.722], [8.152, 3.151, 6.575], [3.578, 6.809, 9.204], [6.914, 0.903, 4.436], [2.494, 0.155, 12.992], [13.216, 13.0, 2.698], [0.141, 8.175, 0.735], [7.328, 9.365, 7.274], [9.719, 9.343, 8.607], [1.902, 0.596, 7.343], [1.073, 13.661, 10.866], [11.769, 8.805, 10.351], [9.952, 4.211, 0.319], [3.346, 4.815, 11.037], [13.277, 5.438, 4.427]]}}, "structure_relaxed_by_dft": {"cubic_cell_side_angstrom": 14.16, "positions_angstrom": {"S": [[12.33, 3.671, 3.403], [0.256, 11.359, 3.506], [0.372, 3.065, 0.75], [5.854, 0.321, 6.054], [1.899, 7.856, 2.004], [2.765, 0.352, 0.789], [13.503, 13.863, 0.914], [2.012, 13.231, 5.706], [3.166, 6.458, 6.941], [12.843, 5.34, 6.565], [10.576, 7.517, 8.928], [5.705, 1.304, 2.597], [4.14, 9.831, 5.729], [0.747, 1.015, 12.013], [3.694, 7.985, 13.081], [14.036, 1.064, 7.693], [1.873, 6.211, 10.309], [13.506, 12.517, 10.1], [11.408, 3.276, 9.01], [5.544, 1.421, 9.15], [2.211, 12.294, 12.06], [5.013, 5.43, 9.889], [1.057, 5.046, 3.874], [9.274, 4.949, 6.732], [6.16, 12.322, 0.681], [9.982, 12.757, 0.965], [5.098, 5.885, 1.504], [10.648, 2.256, 0.923], [4.145, 8.731, 9.053], [8.308, 2.551, 4.532], [10.221, 7.064, 4.041], [11.283, 11.546, 2.032], [2.865, 10.92, 0.597], [6.01, 3.837, 6.727], [10.87, 0.671, 11.845], [3.55, 4.424, 12.983], [2.376, 3.023, 10.01], [7.534, 9.402, 9.285], [11.17, 5.845, 0.761], [6.696, 6.163, 12.851], [6.429, 7.512, 6.535], [5.671, 10.869, 6.701], [8.238, 7.887, 1.378], [12.598, 8.389, 2.005], [10.948, 13.75, 8.33], [1.212, 1.606, 3.491], [12.668, 13.93, 4.379], [11.263, 2.183, 5.978], [11.219, 8.3, 12.342], [9.384, 3.845, 12.534], [4.343, 0.859, 12.097], [2.961, 2.278, 6.726], [7.842, 13.298, 3.719], [10.817, 10.644, 9.704], [13.377, 11.663, 6.935], [8.289, 4.674, 1.761], [13.743, 8.633, 10.34], [9.77, 11.813, 13.262], [5.125, 9.121, 2.027], [8.453, 1.682, 8.037], [0.037, 9.824, 13.664], [2.642, 13.832, 9.186], [8.164, 12.877, 10.392], [4.454, 12.309, 3.452], [7.979, 0.664, 13.366], [0.007, 6.617, 13.418], [9.18, 9.772, 6.517]], "Si": [[6.075, 13.358, 2.527], [13.348, 8.314, 12.415], [9.729, 1.794, 13.175], [13.029, 13.373, 8.165], [10.586, 1.638, 7.907], [14.132, 12.623, 5.189], [5.074, 1.972, 7.122], [12.418, 7.699, 4.141], [9.111, 13.482, 12.029], [3.369, 8.87, 0.85], [11.243, 4.05, 6.998], [7.073, 6.233, 0.765], [9.673, 6.482, 2.136], [3.728, 1.405, 10.161], [0.866, 1.107, 1.464], [0.208, 3.394, 2.874], [4.443, 8.162, 7.0], [4.662, 11.173, 1.691], [4.67, 6.15, 13.578], [8.079, 3.186, 6.57], [3.501, 6.721, 9.051], [6.938, 0.976, 4.313], [2.493, 0.112, 12.878], [12.973, 12.718, 2.633], [0.137, 8.119, 0.813], [7.191, 9.384, 7.187], [9.536, 9.365, 8.588], [1.87, 0.508, 7.236], [1.039, 13.475, 10.784], [11.61, 8.76, 10.304], [9.984, 4.154, 0.348], [3.294, 4.734, 10.898], [13.116, 5.444, 4.358]]}}, "run_times": ["melt and quench on a learned NEP in LAMMPS, and an anneal on PET-MAD-S 1.6, 6 runs (100 atoms): 929 to 1,123 s each on 4 vCPUs (AMD EPYC).", "r²SCAN+rVV10 relaxation in VASP, 6 runs (100 atoms): 242 to 3,933 s each on 16 vCPUs (AMD EPYC, Intel Xeon).", "r²SCAN response to a field in VASP, 4 runs (100 atoms): 1,029 to 2,267 s each on 16 vCPUs (AMD EPYC, Intel Xeon).", "r²SCAN+rVV10 force constants in VASP, 4 runs (100 atoms): 466 to 846 s each on 16 vCPUs (AMD EPYC, Intel Xeon).", "r²SCAN+rVV10 elastic constants in VASP, 5 runs (100 atoms): 807 to 1,679 s each on 16 vCPUs (AMD EPYC).", "HSE06 levels in VASP, 4 runs (100 atoms): 115 to 170 s each on 16 vCPUs (AMD EPYC).", "r²SCAN optical spectrum in VASP, 4 runs (100 atoms): 466 to 582 s each on 16 vCPUs (AMD EPYC, Intel Xeon).", "r²SCAN+rVV10 elastic constants in VASP, with no result: 1,084 s on 16 vCPUs (Intel Xeon)."]}